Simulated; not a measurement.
{"property": "capture of carriers at a defect's level", "host": "monoclinic HfO₂", "formula": "HfO2", "space_group": "P2_1/c", "defect": "C on a site of O next to an interstitial Cu", "symbol": "C_O–Cu_i", "level": "(-2/-3)", "lies_on": "site 1 of O's 2 kinds (4 Hf at a mean 2.20 Å in the crystal)", "series": ["Capture at the levels of C_O–Cu_i in monoclinic HfO₂", "Capture at the (-2/-3) level of C_O in monoclinic HfO₂, alone and with a neighbouring defect", "Capture at the (-2/-3) level of Cu_i in monoclinic HfO₂, alone and with a neighbouring defect"], "method": "Every value is calculated by DFT, and not measured, in our plane-wave PAW DFT code. Each is under its method's name: the screened hybrid HSE06; DD-r²SCAN, which is r²SCAN with a share of 1/ε∞ = 0.22 of unscreened exact exchange; the middle-range hybrid HISS; or plain r²SCAN, whose gap is too narrow. The cell has 144 sites, on r²SCAN's lattice, with one mean-value k-point and smooth cutoffs centred on 510 eV (HSE06 and HISS) and 540 eV (DD-r²SCAN and r²SCAN). Each charge's start came from a search of many sites, shapes and spins in r²SCAN and HSE06, on an earlier build. HSE06 relaxed those starts. To find two states that a downhill path joins, one charge's structure is then given the other charge and relaxed. Each method relaxed both states at those spins, and followed each along the line through the minima, with closed shells kept unpolarised. Lower electronic states were searched for at both minima's structures, and not at the other points. The points take a looser SCF tolerance than the default, which moved a test's energy by under 0.2 meV. Where the carrier leaves its orbital on the defect, the difference of the two curves is extended as a straight line. Levels have Kumagai and Oba's correction (Phys. Rev. B 89, 195205), and count from that method's own band edges. The ions beyond the cell are added, as a second vibration that a point charge displaces, to the relaxation energies, Huang–Rhys factors, light, barriers and cross-sections. Cross-sections follow Alkauskas, Yan and Van de Walle (Phys. Rev. B 90, 075202), on each method's anharmonic curves. All take HSE06's electron–phonon coupling with the bands within 26 meV of the edge, uncorrected for the cell's charge, and a point charge's Sommerfeld factor at HSE06's harmonic mean mass. That analysis is by our own code. There is no spin–orbit coupling, dispersion term, vibrational entropy or narrowing of the gap by vibrations.", "lab_check": {"result": "This kind missed most of the marks that were set before it was compared with measurements. Only its levels passed. The figures are HSE06's, mostly for Si, Ge and GaN, and no gate oxide or silicon nitride was checked.", "levels": "Passed in HSE06 and DD-r²SCAN, and missed in the other two. 55 of 57 were found, and missed by 0.13 eV on average (10% of the gap), and by up to 0.67. DD-r²SCAN's missed by 0.13, HISS's by 0.18 and r²SCAN's by 0.28. Differences within a host missed by 0.14 eV, which is 90% of their mean size, though those over 0.2 eV had the right sign in 93% of pairs. The only three in oxides (Ga₂O₃ and ZnO) were all about 0.4 eV too shallow (34 to 71% of their depth). HSE06's gaps of GaN and AlN are 8% too narrow, and the other hybrids' 5 to 16% too wide. Oxides' gaps may be further off.", "relaxation_energies": "Missed. 20 were too large by 0.17 eV on average (53% of the measured mean), as an offset and not a factor, and the other hybrids' were larger still. In GaN about 0.07 eV of that comes from how the measured ones are defined. Changes within a host were good to 28%, and those over 0.1 eV had the right sign in 96% of pairs. Ten phonon energies were 37% too low, largely as they leave out the ions beyond the cell.", "light": "Missed. All 16 energies were too low, by 0.45 eV on average (17%; DD-r²SCAN's missed by 12% and HISS's by 11%) and by up to 1.3 in ZnO, though changes over 0.2 eV within a host all had the right sign. Ten widths in GaN were within 11% on average, but their order was unreliable.", "cross_sections": "Missed badly. 30 of 44 got a value. The 16 that release under three times their relaxation energy were off by a median factor of 10, and by up to 10⁵. The other 14 were off by a median factor of about 6,000, and by up to 10¹⁰ or more, nearly all too low, as were all 7 at attractive centres.", "barriers": "Missed. The cross-sections' own had a value for only 11, which missed by 0.02 eV on average, or as much as their size. Of the 16 classical barriers on the curves, 8 were under 0.1 eV, and the rest were 0.12 to 2.3 eV. So a high barrier or a small cross-section here doesn't show that the real capture is slow."}, "known_error": "A random sample, of 69 levels of 25 defects, was repeated in HSE06 in a cell about twice as large, at one k-point. In gaps over 2 eV the levels moved by 0.3% of the gap on average, the relaxation energies by 1.5% of their mean and the barriers by 5% of theirs. In narrower gaps those were 1.3%, 7% and 27%, the last mostly in a few cases. Cross-sections typically moved under twofold, but at worst by over 10⁵ (in Ge). By the later, fuller set of those repeats, about one in nine distances between the minima, and one in seven Huang–Rhys factors, moved by 10% or more. Searching 26 crossings in all coordinates changed their barriers by about 20% of their mean, and lowered 5 by over 0.1 eV. In a small cell, VASP's HSE06 repeated 172 sums of the two relaxation energies to 0.3% of their mean in the wider gaps, and to 0.5% in the narrower. In one more it ended in another electronic state, and was 55% higher. A barrier that rests on an extended curve is rough. Searching 61 defects again, with three times the random moves, found a lower state at 7 of their 183 stable charges (4%).", "definitions": "Q is the mass-weighted distance along the straight line from the higher charge's minimum (x = 0) to the lower's (x = 1). A charge's relaxation energy is its energy at the other's structure above its own minimum. Its phonon energy is from the cell's curvature along Q about that minimum, and its Huang–Rhys factor counts the phonons in its relaxation. A barrier on the curves is the least classical energy at which the two states meet, with the carrier at its band's edge. Tunnelling or a crossing off the line can make a real activation energy far lower, and a repulsive centre's field adds to it. Marcus's is (released − λ)²/4λ, for the mean relaxation energy λ, where the two are within twofold. A capture is inverted if it releases more than the final charge's relaxation energy. Light's energies are vertical ones, between the level and that band's edge. They're given where they lie in the gap and both charges keep the carrier on the defect, and don't show that it glows. A width is at half height, for a Gaussian. It takes one vibration along the line for all those in the cell, and so is narrower than they would give wherever soft and stiff ones both take part. A cross-section is for direct capture by many phonons alone, into one final structure, and is the coefficient over √(3kT/m), with the density-of-states mass. It leaves out capture through excited or hydrogen-like states, other vibrations, Auger capture and light, so a real one can be far larger. The carrier is taken to be in its band, though many oxides trap holes by themselves. A host's atom between the sites, with an empty site beside it, has sometimes just swung aside by about 1 Å, with its bonds whole. A small v is a vacancy.", "notes_with_values_in_HSE06_unless_they_name_another_method": ["In this host HSE06 traps a hole with no defect, about 0.11 eV from its band's edge. So a defect binds one only by as much as its level is deeper than that.", "Some of these results are doubtful; see the notes after them."], "band_gap_eV": {"HSE06": 5.72, "DD-r²SCAN": 6.58, "HISS": 6.58, "r²SCAN": 4.59}, "level_above_valence_band_eV": {"HSE06": 5.07, "DD-r²SCAN": 5.58, "HISS": 5.78, "r²SCAN": 4.29}, "distance_between_the_minima_u½Å": {"HSE06": 7.35, "DD-r²SCAN": 7.43, "HISS": 7.48, "r²SCAN": 7.41}, "longest_move_of_an_atom_Å": {"HSE06": 0.92, "DD-r²SCAN": 0.93, "HISS": 0.94, "r²SCAN": 0.95}, "part_of_each_relaxation_energy_from_ions_beyond_the_cell_eV": 0.28, "states": [{"charge": -2, "net_spin_μB": 1, "structure_in_HSE06": "One Cu lies between the sites, with 1 C at 1.94 Å, 3 O at 1.97 to 2.44 Å and 5 Hf at 2.55 to 2.76 Å. One C lies on a 4-fold site of O, with 1 Cu at 1.94 Å, 4 Hf at 2.11 to 2.20 Å and 1 O at 2.65 Å. Those two atoms are 1.94 Å apart.", "relaxation_energy_eV": {"HSE06": 1.66, "DD-r²SCAN": 1.71, "HISS": 1.76, "r²SCAN": 1.66}, "phonon_energy_meV": {"HSE06": 27, "DD-r²SCAN": 27, "HISS": 27, "r²SCAN": 29}, "Huang_Rhys_factor": {"HSE06": 55.0, "DD-r²SCAN": 56.0, "HISS": 57.0, "r²SCAN": 52.0}}, {"charge": -3, "net_spin_μB": 0, "structure_in_HSE06": "One O lies between the sites, with 4 Hf at 2.10 to 2.41 Å and 3 O at 2.36 to 2.58 Å. One Cu lies between the sites, with 2 O at 1.97 to 2.33 Å, 1 C at 1.99 Å and 5 Hf at 2.54 to 2.71 Å. One C lies on a 4-fold site of O, with 1 Cu at 1.99 Å, 4 Hf at 2.11 to 2.21 Å and 1 O at 2.65 Å. A 3-fold site of O is empty, 1.15 Å from the O, 1.71 Å from the Cu and 3.60 Å from the C.", "relaxation_is_a_rough_one_from_an_extended_curve_in": "HSE06 and r²SCAN", "relaxation_energy_eV": {"HSE06": 1.34, "DD-r²SCAN": 1.4, "HISS": 1.47, "r²SCAN": 1.46}, "phonon_energy_meV": {"HSE06": 26, "DD-r²SCAN": 26, "HISS": 27, "r²SCAN": 26}, "Huang_Rhys_factor": {"HSE06": 44.0, "DD-r²SCAN": 46.0, "HISS": 48.0, "r²SCAN": 49.0}}], "electron_capture": {"reaction": "C_O–Cu_i(-2) + e⁻ → C_O–Cu_i(-3)", "centre": "repulsive", "energy_released_eV": {"HSE06": 0.65, "DD-r²SCAN": 1.0, "HISS": 0.8, "r²SCAN": 0.29}, "Marcus's_barrier_eV": {"HSE06": 0.12, "DD-r²SCAN": 0.05, "HISS": 0.1, "r²SCAN": 0.26}, "absorbed_light_that_frees_the_carrier_eV": {"HSE06": 2.31, "DD-r²SCAN": 2.71, "HISS": 2.55, "r²SCAN": 1.95}, "direct_multiphonon_cross_section_at_300_K_cm²": {"HSE06": 7.9e-23, "DD-r²SCAN": 5.2e-19, "HISS": 1.5e-22, "r²SCAN": "under 1e-24"}, "its_range_among_the_hybrids_in_decades": 3.8, "in_HSE06": {"coupling_eV_per_u½Å": 0.025, "coupling_taken_at": "C_O–Cu_i(-3)", "Sommerfeld_factor_at_300_K": 0.00016, "coefficient_at_300_K_cm³_per_s": 7.4e-16, "cross_section_cm²": {"150 K": "under 1e-24", "450 K": 1.4e-20}, "its_activation_energy_near_300_K_eV": 0.39}}, "hole_capture": {"reaction": "C_O–Cu_i(-3) + h⁺ → C_O–Cu_i(-2)", "centre": "attractive", "energy_released_eV": {"HSE06": 5.07, "DD-r²SCAN": 5.58, "HISS": 5.78, "r²SCAN": 4.29}, "barrier_rests_on_an_extended_curve_in": "HSE06, DD-r²SCAN and HISS", "barrier_on_the_curves_eV": {"HSE06": "over 2.5", "DD-r²SCAN": "over 2.5", "HISS": "over 2.5", "r²SCAN": "not found, as too few points count"}, "Marcus's_barrier_eV": {"HSE06": 2.12, "DD-r²SCAN": "over 2.5", "HISS": "over 2.5", "r²SCAN": 1.2}, "emitted_light_eV": {"HSE06": 3.41, "DD-r²SCAN": 3.87, "HISS": 4.02, "r²SCAN": 2.64}, "its_width_at_0_K_eV": {"HSE06": 0.46, "DD-r²SCAN": 0.46, "HISS": 0.47, "r²SCAN": 0.46}, "doubts_on_the_cross_section": "In HSE06 the capture releases over three times its relaxation energy, where one vibration gives far too little, and other routes usually take over. An attractive centre often captures much faster through its hydrogen-like states.", "direct_multiphonon_cross_section_at_300_K_cm²": {"HSE06": "under 1e-24", "DD-r²SCAN": "under 1e-24", "HISS": "under 1e-24"}, "in_HSE06": {"coupling_eV_per_u½Å": 0.019, "coupling_taken_at": "C_O–Cu_i(-3)", "Sommerfeld_factor_at_300_K": 45.0}}, "agreement_between_methods": {"the_level_lies": {"in the gap's upper half": "HSE06, DD-r²SCAN, HISS and r²SCAN"}, "the_lower_barrier_on_the_curves_is": {"the electron's": "HSE06, DD-r²SCAN and HISS"}, "the_electron's_capture_is": {"not inverted": "HSE06, DD-r²SCAN, HISS and r²SCAN"}, "the_hole's_capture_is": {"inverted": "HSE06, DD-r²SCAN, HISS and r²SCAN"}, "range_of_λ_among_the_hybrids_as_percent_of_its_mean": 7}, "atoms_in_HSE06": {"orbital_that_takes_the_carrier": "By Löwdin's projections at x = 0.5 and one k-point, which can make like atoms differ, it has 17% on Hf6 (mostly d), 15% on Cu1 (mostly s), 11% on Hf5 (mostly d), 9% on O1 (mostly p), 6% on Hf2 (mostly d) and 6% on C1 (mostly p), and 3% on the half of the atoms that is furthest from the defect.", "bonds_and_near_distances_that_change_most_Å_from_-2_to_-3": ["Hf8–O1 3.487 → 2.410", "O1–Cu1 1.971 → 2.860", "O8–Hf6 2.253 → 2.443", "O1–Hf5 2.081 → 2.242", "Hf5–Cu1 2.685 → 2.535", "Hf8–O9 2.136 → 2.277"], "columns": "atom | place at x = 0, in Å from the defect's middle | move to x = 1, in Å | moments at x = 0 and 1, in μB | Bader charges likewise", "nearest_atoms": ["C1 | 0.75 0.48 -0.39 | 0.00 0.00 -0.03 | 0.04 0.00 | -1.88 -1.92", "Cu1 | -0.75 -0.48 0.39 | -0.01 0.07 0.13 | 0.14 0.00 | 0.30 -0.26", "O1 | -1.62 -1.77 1.60 | -0.37 -0.71 0.46 | 0.05 0.00 | -1.34 -1.39", "O2 | -2.10 1.01 0.57 | 0.02 0.05 0.00 | 0.01 0.00 | -1.36 -1.34", "Hf1 | 2.31 1.51 -1.36 | 0.01 0.00 -0.01 | 0.05 0.00 | 2.60 2.61", "Hf2 | -0.18 2.07 0.74 | -0.01 0.03 0.00 | 0.10 0.00 | 2.57 2.60", "Hf3 | 0.24 -1.03 -1.89 | -0.03 0.00 0.03 | 0.10 0.00 | 2.53 2.59", "Hf4 | 1.90 -0.58 1.16 | -0.03 0.00 -0.01 | 0.02 0.00 | 2.61 2.61", "O3 | 0.33 0.57 2.31 | 0.03 0.05 -0.03 | 0.00 0.00 | -1.41 -1.41", "O4 | 3.23 0.85 0.46 | -0.01 -0.01 0.00 | 0.00 0.00 | -1.36 -1.36", "Hf5 | -3.29 -0.57 1.25 | 0.13 -0.15 0.03 | 0.03 0.00 | 2.70 2.56", "O5 | -0.97 -2.62 -1.24 | -0.05 0.04 0.05 | 0.03 0.00 | -1.37 -1.37", "Hf6 | -0.24 -3.13 0.68 | -0.18 0.06 0.11 | 0.18 0.00 | 2.61 2.59", "O6 | -1.57 0.07 -2.15 | -0.01 0.00 0.00 | 0.01 0.00 | -1.37 -1.37", "Hf7 | -0.72 -1.00 3.42 | -0.01 -0.04 -0.09 | 0.01 0.00 | 2.76 2.65", "O7 | -1.91 -2.50 4.14 | -0.05 0.21 0.27 | 0.00 0.00 | -1.36 -1.34", "O8 | 0.82 -4.76 -0.45 | 0.00 -0.01 0.01 | 0.00 0.00 | -1.41 -1.40", "O9 | -5.15 -4.72 4.75 | 0.05 0.05 -0.05 | 0.00 0.00 | -1.41 -1.42", "Hf8 | -3.60 -3.60 3.81 | 0.18 0.11 -0.10 | 0.00 0.00 | 2.76 2.77"]}, "curves_in_HSE06": {"columns": "x | Q in u½Å | the cell's energy in eV above its own minimum, of C_O–Cu_i(-2) | of C_O–Cu_i(-3). Brackets mark a point that the curve leaves out, as one charge's electrons are changing their state there or before it, and a dash one that wasn't obtained.", "points": ["-0.52 | -3.85 | 2.670 | –", "-0.42 | -3.08 | 1.455 | (2.592)", "-0.30 | -2.22 | 0.636 | (1.773)", "-0.21 | -1.54 | 0.267 | (1.391)", "0.00 | 0.00 | 0.000 | (1.039)", "0.12 | 0.92 | 0.057 | 1.003", "0.25 | 1.84 | 0.177 | 0.983", "0.38 | 2.76 | 0.305 | 0.888", "0.50 | 3.67 | 0.429 | 0.692", "0.62 | 4.59 | 0.574 | 0.449", "0.75 | 5.51 | 0.768 | 0.222", "0.88 | 6.43 | 1.030 | 0.060", "1.00 | 7.35 | 1.377 | 0.000", "1.19 | 8.77 | 2.139 | 0.182", "1.34 | 9.87 | 3.003 | 0.647", "1.48 | 10.89 | (4.108) | 1.463", "1.61 | 11.80 | – | 2.680"]}, "host_crystal": {"primitive_cell_Å": ["5.1136 0.0000 -0.0068", "0.0000 5.1816 0.0000", "-0.8647 0.0000 5.2237"], "supercell_matrix": [[-1, 2, -1], [1, 2, 1], [2, -1, -1]], "nearest_image_Å": 12.4, "means_over_directions_in_r²SCAN": {"optical_permittivity": 4.55, "static_permittivity": 17.6, "mean_longitudinal_optical_phonon_meV": 83}, "masses_of_one_band_and_valley_in_HSE06": {"electron": {"density_of_states": 1.6, "harmonic_mean": 1.3}, "hole": {"density_of_states": 3.1, "harmonic_mean": 2.7}}}, "notes_on_the_results": {"notes_with_values_in_HSE06_unless_they_name_another_method": ["This C_O–Cu_i(-2) lies 0.05 eV above the lowest that was found at that charge. The level between the two charges' lowest states is at 5.12 eV from the valence band's edge.", "C_O–Cu_i(-2) is never the lowest charge (a negative U), by at least 0.37 eV: -1 and -3 are equal at 5.48 eV from the valence band's edge.", "In HSE06, DD-r²SCAN, HISS and r²SCAN an atom moves by over 0.6 Å, so one straight vibration describes the change only roughly."]}, "run_times": ["HSE06 relaxation and search for lower electronic states in our DFT code, 3 runs (145 atoms): 33 to 52 s each on one H100.", "HSE06 in our DFT code: both charges' relaxations, the points of both curves, and the searches for lower electronic states (145 atoms): 401 s on one H100.", "HSE06 relaxation of the perfect supercell, and band edges in the primitive cell, in our DFT code (144 atoms): 19 s on one H200.", "HSE06 electron–phonon couplings with the band edges in our DFT code (145 atoms): 164 s on one H100.", "DD-r²SCAN in our DFT code: both charges' relaxations, the points of both curves, and the searches for lower electronic states (145 atoms): 399 s on one H100.", "DD-r²SCAN relaxation of the perfect supercell, and band edges in the primitive cell, in our DFT code (144 atoms): 17 s on one H200.", "HISS in our DFT code: both charges' relaxations, the points of both curves, and the searches for lower electronic states (145 atoms): 446 s on one H100.", "HISS relaxation of the perfect supercell, and band edges in the primitive cell, in our DFT code (144 atoms): 49 s on one H200.", "r²SCAN in our DFT code: both charges' relaxations, the points of both curves, and the searches for lower electronic states (145 atoms): 1,647 s on 32 vCPUs (AMD EPYC 9755).", "r²SCAN relaxation of the perfect supercell, and band edges in the primitive cell, in our DFT code (144 atoms): 20 s on 32 vCPUs (AMD EPYC)."]}